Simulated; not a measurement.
{"formula": "Sm3IrO7", "space_group": "Pm", "property": "refractive index and optical absorption", "method": {"name": "r²SCAN by independent particles, moved to HSE06's gap, without excitons, local fields, phonons or spin–orbit coupling", "program": "our DFT code", "known_error": "We have no test on magnets or with 4f electrons held in the core, and in our tests on 54 other crystals with direct gaps over 1.2 eV, it missed the refractive index measured below the gap by 3% on average."}, "notes": ["The shift exceeds the gap that it corrects, so the strength of the absorption near the edge is uncertain. Where that absorption is strong, the index is uncertain too, even at long wavelengths. In a magnet one shift for all transitions is crude, and those within an ion's own shell, which colour many such crystals, are missing. If p, d or f levels of Ir form a band edge, spin–orbit coupling mixes them, which can brighten a weak or forbidden transition, though not one that parity forbids. The 4f electrons of Sm are held in the core, so every transition from or to them is missing, and the real crystal can absorb light below these onsets.", "Spin–orbit coupling, which is left out, may change the gap and this spectrum.", "Spin–orbit coupling, which is left out, may lower the onsets.", "The onsets share the error of HSE06's gap. In our one test on a magnet of a 4d or 5d metal HSE06's gap was about 2 eV wider than the measured one, and in 44 magnetic insulators of 3d metals it missed by 0.7 eV on average.", "Coordinates of k are in the reciprocal axes of the conventional cell.", "The remaining notes are on the crystal's structure and ground state.", "The crystal's structure is within 0.1 Å of space group Amm2.", "Sm is calculated as trivalent, with its 4f electrons held in the core, so their moment and levels are left out. Its PAW file is pslibrary's, regenerated with an added f projector that was set by agreement with VASP.", "Sm's empty 4f level may really lie below the conduction band, and narrow the gap.", "The ground state's values with spin–orbit coupling are our DFT code's without it, plus the changes that VASP finds in r²SCAN, since our DFT code can't add it with our PAW files that hold 4f electrons in the core.", "The magnetic orders were compared without spin–orbit coupling, which is strong on Ir, and can change which is lowest.", "r²SCAN can choose the wrong magnetic order, or give one to a crystal that really has none."], "caution": "Some of these results are doubtful; see the notes after them.", "structure": {"cell": {"a": 6.514, "b": 7.409, "c": 6.598, "beta": 110.17}, "sites": [["Sm", "1a", 0, 0, 0], ["Sm", "1a", 0.4374, 0, 0.5607], ["Sm", "1b", 0.0452, 0.5, 0.1458], ["Sm", "1b", 0.5935, 0.5, 0.6074], ["Sm", "2c", 0.5547, 0.2471, 0.1165], ["Ir", "2c", 0.0136, 0.2517, 0.5728], ["O", "1a", 0.1055, 0, 0.6699], ["O", "1a", 0.3648, 0, 0.1954], ["O", "1a", 0.6261, 0, 0.9198], ["O", "1b", 0.4145, 0.5, 0.239], ["O", "1b", 0.6681, 0.5, 0.9675], ["O", "1b", 0.9176, 0.5, 0.4743], ["O", "2c", 0.0591, 0.291, 0.8787], ["O", "2c", 0.3123, 0.2933, 0.6073], ["O", "2c", 0.7005, 0.2108, 0.5148], ["O", "2c", 0.9462, 0.2124, 0.2545]], "relaxed_in": "r²SCAN", "starting_structure": "a calculated one from the Materials Project"}, "values": {"refractive_index_at_long_wavelengths": 2.36, "electronic_permittivity": 5.55, "refractive_index_at_589_nm": 2.43, "refractive_index_at_589_nm_by_polarisation": {"nearly perpendicular to the ab plane": 2.3, "at 7° from a": 2.46, "along b": 2.54}, "birefringence_at_long_wavelengths": 0.149, "birefringence_at_589_nm": 0.238, "abbe_number": null, "onset_of_direct_absorption_at_1_per_μm_eV": 1.58, "onset_above_band_gap_eV": 0.04, "onset_of_direct_absorption_at_10_per_μm_eV": 2.41, "direct_absorption_at_589_nm_per_μm": 6.5, "efficiency_of_an_ideal_solar_cell_0.5_μm_thick_by_direct_absorption_percent": 29.4}, "ground_state": {"method": "r²SCAN", "program": "our DFT code", "energy_above_hull_meV_per_atom": 2, "magnetic_order_without_4f_moments": "antiferromagnetic"}, "notes_on_the_results": {"notes": ["Every transition is moved up by 1.20 eV, which makes the least direct gap 1.58 eV, as in HSE06. The band gap in HSE06 is 1.54 eV, and without phonons nothing is absorbed between the two.", "The transition across r²SCAN's least direct gap, at the zone-boundary point k = (0.5, 0.5, 0), is forbidden or nearly so: its Kane energy 2|p|²/m is under 0.01 eV. No transition at that point up to 3.0 eV higher has a mean Kane energy of 1 eV.", "The polarisations' onsets lie close together: their spread, from where one reaches 1 per μm to where all do, is 0.01 eV.", "Up to 9 eV, the mean ε₂, smoothed, has peaks of 1.8 at 1.7 eV, 2.5 at 2.5 eV and 3.8 at 4.1 eV.", "Light of 589 nm lies above the direct gap, so the index there is the real part of a complex one, which we haven't tested and which can change fast with the wavelength. The mean index doesn't rise from 656 nm to 486, where it is 2.44 and 1.94, so it has no Abbe number.", "Sunlight (AM1.5G) offers 27.7 mA/cm² above the band gap of 1.54 eV, of which a film 500 nm thick on a mirror, with no reflection at its front, absorbs 25.8. With only the radiative loss of a perfect absorber with that gap, a film's efficiency would be 29.4%. That is as uncertain as the absorption near the edge.", "HSE06 can hold up moments and open a false gap in a compound of a 4d or 5d metal that is really a metal, as many ruthenates and molybdates are.", "The remaining notes are on the crystal's structure and ground state.", "The crystal's relaxation began in space group Cmcm with 22 atoms in the primitive cell, and didn't keep that symmetry.", "The pattern of the opposed spins is in doubt, since the order that was lowest in rougher runs seems to lack a change of structure by which the ground state gained.", "The ground state's band edges weren't searched for again with spin–orbit coupling, so its gap with that may be too wide.", "Without a U, the gap in r²SCAN of a compound with moments on an open d shell can be several times too narrow.", "By the formula's charges, its Ir has four 5d electrons, and in an octahedron spin–orbit coupling usually leaves such an ion with no moment (J = 0). So the real crystal may well have no moments on Ir, and no order of them. In our tests K₂OsBr₆ and Ba₂YIrO₆ kept their moments even with the coupling, though both are really non-magnetic (Warzanowski et al., doi:10.1103/PhysRevB.108.125120, 2023; and Hammerath et al., arXiv:1707.06027, 2017)."]}, "run_times": {"this_property": ["Our DFT code, HSE06 single point with band energies (22 atoms, 36 k-points, bands at 10 k-points, spin-polarised): 22 min on 16 vCPUs (AMD EPYC).", "Our DFT code, r²SCAN single point with independent-particle optics, 2 runs (22 atoms, 128 k-points, spin-polarised): 2.1 min (1 k-point for the optics, 66 empty bands) and 24 min (105 empty bands) on 16 vCPUs (AMD EPYC).", "Together these used 13 vCPU-hours."]}}